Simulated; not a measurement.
{"what": "The least recoil energy that knocks MoO₂ off a surface, as in sputtering and in the ion step of plasma atomic layer etching", "surface": "Mo(110), with half a layer of O in threefold hollows (2×1)", "kick": "It's given to the group MoO₂, led by its Mo, with ligands that it shared with its neighbours, along the outward normal. All its atoms get the same velocity, whereas a real collision usually hits one. Of a recoil of the Mo alone, only 75% would be the motion of the group as a whole, so its threshold could be quite different.", "series": "Other records change the material, its ending, the modifier, its coverage, the kicked atoms or the angle.", "method": "Born–Oppenheimer molecular dynamics in plane-wave PAW DFT, with r²SCAN in VASP, a cutoff of 400 eV and no dipole correction. It has a shifted 2×2 mesh, Gaussian smearing of 0.2 eV, whose free energy it follows, and the PAW files Mo and O.", "search": "The kicked atoms are given one common velocity, and the rest start still, at 0 K. Velocity Verlet moves them on VASP's forces, with no thermostat and a time step that keeps each move under about 0.1 Å. As bonds stretch, the electrons are solved again from spin-polarised starts, and a lower state is taken. A trial near the threshold then goes back to about where that state became the lower. The energy that it still gains is added to the outward motion of the kicked atoms and their ligands. A trial ends once the leading atom has turned back, or has come clear, with whatever it carries, by 2.5 Å more than the covalent radii's sum and at least 4 Å, or by 0.8 Å less once it's over the whole slab and pulled by under 0.2 eV/Å. One that does neither in 1.6 ps or 700 steps, or that nears the slab's next image, counts as not leaving. One that is clear counts as leaving if it has energy to spare. That is its kinetic energy along the normal, less the binding that remains and the numerical drift of the total energy, of which a hot molecule, or one with atoms that weren't kicked, is charged only its rise's share. The binding comes from the slab and the fragment calculated apart, each neutral and as it stands. Kicks are tried until one that takes it off and one that doesn't lie within 6%. That assumes that a stronger kick never does less, which can fail where the atom runs into others or can take them with it. Where that seemed likely, a weaker kick was tried too.", "limits": "This is one site and one direction, and counts only the first flight. What leaves is taken to be neutral, and the electrons stay in their lowest state that was found. Their total spin is free to change, which a real flight may be too quick for, and would then cost more. There are no vibrations, which would spread the threshold, and no spin–orbit coupling, which would lower it for a heavy open-shell atom. It isn't the ion energy at which sputtering begins, since an ion passes on only part of its energy, and that has to be turned outwards.", "check_against_measurements": "Three thresholds in r²SCAN were checked against electron-beam damage. A threshold's largest part is the energy to free an atom, which was checked by 24 elements' cohesive energies, without zero-point or spin–orbit terms. In r²SCAN those are a mean of 0.36 eV (6%) off, and the differences between elements 0.51 eV (25%), of which 94% have the right sign. The three thresholds meet the marks that were set beforehand, but those differences miss theirs, of 20%, so a comparison between elemental solids is rough. Mo's own cohesive energy is 5.70 eV, 16.5% under the measured one (Kittel, 2005). Its bonds to other elements weren't checked.", "slab": "Mo₆₄O₈, over 112 Å². The slab was cut from the bulk crystal, with 4 atomic layers. The lowest 2 are held at the bulk's places. The pattern of O is borrowed from W(110). Its lattice is r²SCAN+rVV10's, from our DFT code. Its free atoms were relaxed in r²SCAN in VASP, to a largest force of 0.04 eV/Å.", "threshold_in_r²SCAN": {"eV": 12.3, "between_eV": [12.04, 12.53], "found": "where the spare energy vanishes, by interpolation", "the_Mo_leaves_just_above_it_as": "Mo"}, "the_kicked_atoms": {"about": "In r²SCAN, before the kick. Bonds are judged by distance, up to 1.25 times the covalent radii's sum, but none is counted between a compound's cations, and only one for an H on a non-metal. Bader's charges scatter by about 0.1 e between like atoms.", "kicked_mass_Da": 127.9, "depth_of_the_Mo_under_the_highest_atom_Å": 1.12, "bonds_to_the_rest_Å": {"Mo–Mo": [2.56, 2.71, 2.72, 2.72, 2.78, 2.89, 3.13, 3.15, 3.16, 3.19], "O–Mo": [2.03, 2.03, 2.04, 2.08]}, "bonds_within_the_group_Å": {"Mo–O": [2.04, 2.08]}, "Bader_charges_e": {"the_kicked_Mo": 0.55, "the_whole_group": -1.43, "mean_of_the_atoms_that_hold_it": {"Mo": 0.27}}}, "frozen_removal_energy": {"about": "The energy to take the kicked atoms far away with every atom frozen, theirs and the slab's, as single points on the r²SCAN structure. The slab and the free atoms are each neutral, and each the lowest that a few starting spins led to. The other methods start from r²SCAN's electronic states, and only rVV10 has long-range dispersion. Nothing relaxes, so it's more than a desorption energy.", "eV": {"r²SCAN": 14.67, "r²SCAN+rVV10": 15.21, "PBEsol": 15.33, "RPBE": 12.44}, "the_methods": "agree that it costs energy", "spread_eV": 2.89, "spread_%_of_r²SCAN's": 19.7, "moments_in_r²SCAN_μB": {"free MoO₂": 2, "the slab that is left": 0.0}}, "trials_in_r²SCAN": [{"kick_eV": 9.849, "outcome": "the Mo turned back", "after_fs": 205, "steps_calculated": 76, "highest_rise_of_the_group's_centre_Å": 2.65, "gained_by_changes_of_spin_state_eV": 0.02, "drift_of_the_total_energy_%_of_the_kick": 0.4}, {"kick_eV": 11.57, "outcome": "the Mo turned back", "kicked_atoms_that_the_Mo_left_behind": ["O"], "after_fs": 257, "steps_calculated": 96, "highest_rise_of_the_group's_centre_Å": 3.62, "gained_by_changes_of_spin_state_eV": 0.01, "drift_of_the_total_energy_%_of_the_kick": 0.4}, {"kick_eV": 12.04, "outcome": "Mo comes clear, but would fall back", "kicked_atoms_that_the_Mo_left_behind": ["O", "O"], "after_fs": 306, "steps_calculated": 111, "highest_rise_of_the_group's_centre_Å": 4.19, "kinetic_energy_along_the_normal_eV": 0.05, "binding_that_remains_eV": 0.18, "spare_eV": -0.17, "gained_by_changes_of_spin_state_eV": 0.03, "drift_of_the_total_energy_%_of_the_kick": 0.3}, {"kick_eV": 12.53, "outcome": "Mo leaves", "kicked_atoms_that_the_Mo_left_behind": ["O", "O"], "after_fs": 228, "steps_calculated": 86, "highest_rise_of_the_group's_centre_Å": 4.23, "kinetic_energy_along_the_normal_eV": 0.36, "binding_that_remains_eV": 0.12, "spare_eV": 0.22, "gained_by_changes_of_spin_state_eV": 0.02, "drift_of_the_total_energy_%_of_the_kick": 0.2}, {"kick_eV": 13.58, "outcome": "Mo leaves", "kicked_atoms_that_the_Mo_left_behind": ["O", "O"], "after_fs": 208, "steps_calculated": 81, "highest_rise_of_the_group's_centre_Å": 4.53, "kinetic_energy_along_the_normal_eV": 0.84, "binding_that_remains_eV": 0.17, "spare_eV": 0.62, "gained_by_changes_of_spin_state_eV": 0.04, "drift_of_the_total_energy_%_of_the_kick": 0.4}, {"kick_eV": 16.82, "outcome": "Mo leaves", "kicked_atoms_that_the_Mo_left_behind": ["O", "O"], "after_fs": 149, "steps_calculated": 64, "highest_rise_of_the_group's_centre_Å": 4.65, "kinetic_energy_along_the_normal_eV": 3.17, "binding_that_remains_eV": 0.15, "spare_eV": 2.96, "gained_by_changes_of_spin_state_eV": 0.03, "drift_of_the_total_energy_%_of_the_kick": 0.3}, {"kick_eV": 18.72, "outcome": "Mo leaves", "kicked_atoms_that_the_Mo_left_behind": ["O", "O"], "after_fs": 124, "steps_calculated": 59, "highest_rise_of_the_group's_centre_Å": 4.32, "kinetic_energy_along_the_normal_eV": 4.27, "binding_that_remains_eV": 0.1, "spare_eV": 4.14, "gained_by_changes_of_spin_state_eV": 0.03, "drift_of_the_total_energy_%_of_the_kick": 0.2}, {"kick_eV": 19.75, "outcome": "Mo leaves", "kicked_atoms_that_the_Mo_left_behind": ["O₂"], "after_fs": 121, "steps_calculated": 61, "highest_rise_of_the_group's_centre_Å": 4.29, "kinetic_energy_along_the_normal_eV": 3.71, "binding_that_remains_eV": 0.13, "spare_eV": 3.54, "gained_by_changes_of_spin_state_eV": 0.03, "drift_of_the_total_energy_%_of_the_kick": 0.3}, {"kick_eV": 20.84, "outcome": "MoO leaves", "kicked_atoms_that_the_Mo_left_behind": ["O"], "after_fs": 149, "steps_calculated": 84, "highest_rise_of_the_group's_centre_Å": 4.6, "kinetic_energy_along_the_normal_eV": 2.52, "binding_that_remains_eV": 0.39, "spare_eV": 2.09, "drift_of_the_total_energy_%_of_the_kick": 0.4}], "the_slowest_flight_that_left": {"about": "In r²SCAN, after the kick of 12.53 eV. The rise, the kinetic energy and the pull are along the normal, for the centre of mass of the kicked atoms with any ligands that hung on them, less any that have broken away. Their moment is that within the PAW spheres, which hold only part of it.", "columns": ["fs", "rise_Å", "kinetic_energy_eV", "the_cell's_potential_energy_eV", "pull_back_eV_per_Å", "moment_μB"], "rows": [[13.45, 0.56, 9.7, 2.45, 7.6, 0.0], [26.46, 1.01, 6.53, 4.14, 5.77, 0.0], [45.22, 1.53, 4.09, 4.67, 4.53, 1.75], [66.59, 2.01, 3.12, 7.08, -0.27, 3.42], [92.66, 2.53, 1.69, 8.42, 4.14, 3.59], [132.51, 3.03, 0.81, 9.25, 0.39, 4.39], [189.51, 3.51, 0.31, 9.86, 1.08, 4.5], [204.51, 4.09, 0.33, 10.02, 1.52, 4.51]], "hardest_pull_eV_per_Å": 7.6, "at_a_rise_of_Å": 0.56, "as_Mo_comes_clear": {"angle_from_the_normal_deg": 51, "kinetic_energy_of_its_sideways_motion_eV": 0.54, "kinetic_energy_of_the_slab_eV": 2.16, "largest_move_of_an_atom_of_the_slab_Å": 0.38}}, "tests_of_the_method": {"The frozen removal energy in r²SCAN on a Γ-centred 3×3 mesh": {"eV": 14.79, "difference_eV": 0.12, "difference_%": 0.8}}, "structure": {"about": "In Å, with atoms counted from 0.", "cell": [[10.891, 0.0, 0.0], [-3.63, 10.268, 0.0], [0.0, 0.0, 21.8]], "symbols": ["Mo", "Mo", "Mo", "Mo", "Mo", "Mo", "Mo", "Mo", "Mo", "Mo", "Mo", "Mo", "Mo", "Mo", "Mo", "Mo", "Mo", "Mo", "Mo", "Mo", "Mo", "Mo", "Mo", "Mo", "Mo", "Mo", "Mo", "Mo", "Mo", "Mo", "Mo", "Mo", "Mo", "Mo", "Mo", "Mo", "Mo", "Mo", "Mo", "Mo", "Mo", "Mo", "Mo", "Mo", "Mo", "Mo", "Mo", "Mo", "Mo", "Mo", "Mo", "Mo", "Mo", "Mo", "Mo", "Mo", "Mo", "Mo", "Mo", "Mo", "Mo", "Mo", "Mo", "Mo", "O", "O", "O", "O", "O", "O", "O", "O"], "positions": [[0.908, 1.284, 2.0], [0.0, 3.851, 2.0], [-0.908, 6.418, 2.0], [-1.815, 8.985, 2.0], [3.63, 1.284, 2.0], [2.723, 3.851, 2.0], [1.815, 6.418, 2.0], [0.908, 8.985, 2.0], [6.353, 1.284, 2.0], [5.446, 3.851, 2.0], [4.538, 6.418, 2.0], [3.63, 8.985, 2.0], [9.076, 1.284, 2.0], [8.168, 3.851, 2.0], [7.261, 6.418, 2.0], [6.353, 8.985, 2.0], [1.815, 2.567, 4.223], [0.908, 5.134, 4.223], [0.0, 7.701, 4.223], [2.723, 0.0, 4.223], [4.538, 2.567, 4.223], [3.63, 5.134, 4.223], [2.723, 7.701, 4.223], [5.446, 0.0, 4.223], [7.261, 2.567, 4.223], [6.353, 5.134, 4.223], [5.446, 7.701, 4.223], [8.168, 0.0, 4.223], [-0.908, 2.567, 4.223], [-1.815, 5.134, 4.223], [-2.723, 7.701, 4.223], [0.0, 0.0, 4.223], [2.706, 3.873, 6.431], [1.796, 6.438, 6.433], [0.89, 9.007, 6.431], [3.611, 1.304, 6.433], [5.442, 3.86, 6.492], [4.536, 6.428, 6.492], [3.627, 8.994, 6.492], [6.351, 1.294, 6.492], [8.151, 3.873, 6.431], [7.242, 6.438, 6.433], [6.336, 9.007, 6.431], [9.057, 1.304, 6.433], [-0.004, 3.86, 6.492], [-0.91, 6.428, 6.492], [-1.819, 8.994, 6.492], [0.906, 1.294, 6.492], [3.508, 5.215, 8.633], [2.6, 7.783, 8.634], [5.323, 0.081, 8.633], [4.415, 2.649, 8.634], [6.392, 5.093, 8.713], [5.485, 7.661, 8.714], [4.577, 10.227, 8.713], [7.3, 2.527, 8.714], [8.954, 5.215, 8.634], [8.046, 7.784, 8.634], [10.769, 0.081, 8.634], [9.861, 2.649, 8.634], [0.947, 5.093, 8.713], [0.04, 7.661, 8.714], [-0.868, 10.228, 8.713], [1.855, 2.527, 8.714], [4.927, 6.048, 9.83], [4.019, 8.615, 9.831], [6.742, 0.914, 9.83], [5.834, 3.48, 9.831], [-0.519, 6.048, 9.83], [-1.426, 8.615, 9.83], [1.296, 0.914, 9.83], [0.389, 3.48, 9.831]], "held_atoms": [0, 1, 2, 3, 4, 5, 6, 7, 8, 9, 10, 11, 12, 13, 14, 15, 16, 17, 18, 19, 20, 21, 22, 23, 24, 25, 26, 27, 28, 29, 30, 31], "kicked_atoms": [52, 67, 64], "direction_of_the_kick": [0, 0, 1], "moves_of_over_0.2_Å_by_the_end_of_the_trial_at_12.53_eV": {"Mo 52": [-0.91, -1.29, 4.95], "Mo 56": [-0.2, 0.31, -0.09], "Mo 57": [0.12, 0.21, -0.02], "Mo 58": [0.07, 0.19, 0.05], "O 64": [-0.05, 0.02, -0.23], "O 65": [0.27, 0.18, 0.05], "O 66": [0.09, -0.11, 0.17]}}, "run_times": ["r²SCAN relaxation in VASP (72 atoms): 2,004 s on 32 vCPUs (AMD EPYC).", "single point in VASP (r²SCAN), 11 runs (69 to 72 atoms): 254 to 1,045 s each on 32 vCPUs (AMD EPYC, Intel Xeon).", "single points of a free atom or molecule in VASP, in several spin states (r²SCAN), 3 runs (1 to 3 atoms): 260 to 472 s each on 16 vCPUs (AMD EPYC).", "a leg of a r²SCAN trajectory in VASP, 33 runs (72 atoms): 1,620 to 10,171 s each on 32 vCPUs (AMD EPYC, Intel Xeon).", "single points in VASP (r²SCAN, r²SCAN+rVV10, PBEsol, RPBE), 2 runs (69 to 72 atoms): 462 to 964 s each on 32 vCPUs (AMD EPYC, Intel Xeon).", "single points of a free atom or molecule in VASP, in several spin states (r²SCAN, r²SCAN+rVV10, PBEsol, RPBE) (3 atoms): 681 s on 16 vCPUs (AMD EPYC).", "r²SCAN single point in VASP, with Bader's charges by critic2 (72 atoms): 345 s on 32 vCPUs (Intel Xeon)."]}